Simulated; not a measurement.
{"defect": "interstitial H", "place": "2.6 Å inside the electrode from interface 1", "stack": "orthorhombic Hf₀.₅Zr₀.₅O₂ between TiN(111) electrodes with 5.6 more O per nm²", "series": ["Interstitial H, in a stack of orthorhombic Hf₀.₅Zr₀.₅O₂ between TiN(111) electrodes with 5.6 more O per nm², by its depth", "Interstitial H inside the electrode, for orthorhombic Hf₀.₅Zr₀.₅O₂ between electrodes, by the electrode"], "model": "The clean cell has 374 atoms and an area of 160 Å², with sides of 15.2 and 10.5 Å. It repeats the electrode and the oxide with no vacuum, so it's a shorted capacitor with two interfaces, whose outer planes of metal are 18.1 Å apart. The electrode is 7 atomic planes of rock-salt TiN(111), ending in Ti. It's strained by +1.6% and +1.3% in the plane, to fit the oxide, which has r²SCAN's lattice. The oxide has 9 O atoms beyond its formula for each interface. Its interior is polarised across the layers, from interface 2 towards interface 1, and its planes of Hf and Zr alternate. From interface 1 to 2, its planes of 12 cations have 20, 24, 25, 24, 24, 24 and 21 O atoms before, between and after them. The oxide's first layer at interface 1 is polarised the other way, which makes a head-to-head wall about 5 Å in, with an extra O atom. The learned potential PET-MAD annealed its faces from 2200 K, with springs that kept the electrode whole and the layers from mixing. r²SCAN took the lowest of 3 such stacks, tried 14 local disturbances on it (none of the last round lowered it by over 0.06 eV), and relaxed its atoms and period. It is one model, and a real interface has many structures. The Zr atoms at the head-to-head wall can trap electrons, which then count in the charge state of a defect beside them.", "method": "Plane-wave PAW DFT, with waves that fade out about a cutoff of 510 eV and end at 561, a shifted 2×2×1 k-mesh and 0.2 eV of Gaussian smearing, extrapolated to none. The meta-GGA r²SCAN relaxed all the atoms. The screened hybrid HSE06, the meta-GGA LAK and the GGA PBEsol are single points on its structures. Each functional's last run had a search for lower electronic states, and a free spin unless a note says otherwise. A hybrid gives the oxide the widest gap of these, and is the least suited to the metal. The learned potential PET-MAD tried it in 14 voids of this region, and relaxed 26 more starts around the best. r²SCAN relaxed 5 of the resulting forms. Before r²SCAN's lowest form was chosen, another learned potential relaxed 64 distortions of the best so far, and r²SCAN relaxed 3 of the new forms that it gave. The lattice is the clean stack's. Every formation energy includes r²SCAN's step to a 4×4×1 mesh, which is +0.02 eV. The oxide's band edges are its bulk's in the same functional, lined up by the potential at its inner atoms. The cell is neutral, so any charge on the defect comes from the electrodes, whose Fermi level sets it. Every value is for this cell's 6.3 × 10¹³ defects per cm², with no correction to a lone defect. Inside the oxide that density favours smaller charges, lowers a positive defect's levels and raises a negative one's. No value has vibrations or temperature.", "known_errors": "Against 10 measured barriers for electrons, in stacks with stoichiometric interfaces, HSE06 was 1.34 eV off on average (42% of their size), mostly too low. That failed our check, as it did no better between like cases than predicting no change. Against 8 measured barriers for electrons, in stacks with oxidised interfaces, HSE06 was 0.80 eV off on average (25% of their size), mostly too low. That failed our check, as it did no better between like cases than predicting no change. A defect's shift of the barrier had the measured sign in 9 of 9 cases in HSE06, as a median over sites, though 7 of those medians were under 0.1 eV. No formation energy or size of a shift was checked. Where this model's barriers differ from a real gate's, a defect inside the oxide can take another charge there, and its energy differs by about its charge times that. In r²SCAN, doubling the cell's area (at one k-point) lowered the formation energies of charged defects inside the oxide by 0.07 to 0.21 eV in HfO₂ (four cases, averaging 3.5% of their mean size) and by 0.4 to 0.5 eV in SiO₂ (three, 23%). It moved two in amorphous Al₂O₃ by −0.1 and +0.7 eV, the second of which had rebuilt the small cell's glass, and two at an interface by up to 0.06 eV. A harder search, from other random starts, agreed within 0.02 eV in 22 of 23 sampled cases, and lowered one O vacancy in a glass by 1.4 eV (23%). Both used only PET-MAD. Further starts from another learned potential lowered 5 of 50 cases by over 0.1 eV, by a median of 0.4 eV (19%) and up to 4.8, and the method says whether this case had those. No search annealed, so a lower form can still be missed, above all in a glass.", "notes": ["In LAK, r²SCAN and PBEsol the oxide's inner atoms hold a little charge at the Fermi level, in the tails of the electrode's states or in states of their own.", "The clean oxide has filled states of its own in its gap, 1.1 eV under the Fermi level in r²SCAN.", "With a free spin HSE06 makes a false magnet of this electrode (0.19 μB on its average atom), so its values here have no spin."], "conventions": "A formation energy exchanges atoms with H₂ molecules. Edges and peaks count from the Fermi level, and the near atoms' places from the defect, with z rising through the oxide from interface 1 to 2. The barrier runs from the Fermi level to the oxide's conduction edge. The bands' shift fades towards a far electrode because the two are shorted. The barrier's shift follows that of the bands back to the nearer interface, and a positive one raises the electrode's effective work function.", "formation_energy_eV": {"HSE06": 2.12, "LAK": 2.25, "r²SCAN": 2.14, "PBEsol": 1.92}, "electron_barrier_of_the_clean_interface_eV": {"HSE06": 0.32, "LAK": 0.12, "r²SCAN": 0.15, "PBEsol": 0.09}, "shift_of_that_barrier_eV": {"HSE06": 0.04, "LAK": 0.03, "r²SCAN": 0.03, "PBEsol": 0.02}, "agreement_of_the_functionals": {"formation_energy": "the same sign in all, with a spread of 0.33 eV, or 16% of its mean size", "shift_of_the_barrier": "within 0.02 eV of zero in some, with a spread of 0.02 eV"}, "relaxed_structure": {"r²SCAN": {"bonds_angstrom": {"H375": {"Ti91": 1.74, "Ti90": 1.75, "Ti94": 1.75, "Ti52": 2.17}}, "largest_move_of_a_host_atom_angstrom": {"within 5 Å": 0.35, "beyond": 0.04}, "near_atoms_angstrom": {"H375": [0.0, 0.0, 0.0], "Ti91": [0.0, 1.71, 0.33], "Ti90": [-1.46, -0.89, 0.37], "Ti94": [1.49, -0.86, 0.33], "N112": [0.03, -0.1, 1.93], "N69": [-1.57, 0.91, -0.94], "N73": [1.59, 0.9, -0.96], "N72": [0.01, -1.84, -0.93], "Ti52": [-0.01, -0.01, -2.17], "Ti129": [-1.54, 0.86, 2.66], "Ti133": [1.59, 0.93, 2.63], "Ti132": [0.02, -1.94, 2.69], "N116": [3.03, 0.03, 1.48], "N109": [-1.51, 2.59, 1.56], "N108": [-3.02, -0.02, 1.54], "N113": [1.54, 2.62, 1.51], "N115": [1.54, -2.64, 1.52]}}}, "other_minima_without_the_electronic_search": {"r²SCAN": [{"eV_higher": 0.04, "bonded_to": "four Ti"}, {"eV_higher": 0.07, "bonded_to": "three Ti and one N"}, {"eV_higher": 0.22, "bonded_to": "four Ti"}, {"eV_higher": 0.26, "bonded_to": "four Ti"}]}, "electrons": {"HSE06": {"oxide_edges_nearest_the_defect_in_the_clean_stack_eV": {"valence": -5.24, "conduction": 0.32}, "bader_charges": {"H375": -0.43, "Ti91": 1.77, "Ti90": 1.79, "Ti94": 1.82, "Ti52": 1.84}, "their_changes_from_the_clean_stack": {"Ti91": -0.06, "Ti90": -0.04, "Ti94": -0.04, "Ti52": -0.03}, "shift_of_the_oxide's_bands_eV_by_distance_from_that_interface": {"4 Å": 0.03, "6 Å": 0.03, "9 Å": 0.03, "12 Å": 0.02, "14 Å": 0.01}}, "LAK": {"oxide_edges_nearest_the_defect_in_the_clean_stack_eV": {"valence": -4.46, "conduction": 0.12}, "bader_charges": {"H375": -0.45, "Ti91": 1.8, "Ti90": 1.82, "Ti94": 1.84, "Ti52": 1.86}, "their_changes_from_the_clean_stack": {"Ti91": -0.05, "Ti90": -0.04, "Ti94": -0.03, "Ti52": -0.03}, "spin_on_the_near_atoms_muB": 0.0, "shift_of_the_oxide's_bands_eV_by_distance_from_that_interface": {"4 Å": 0.02, "6 Å": 0.02, "9 Å": 0.02, "12 Å": 0.02, "14 Å": 0.01}}, "r²SCAN": {"oxide_edges_nearest_the_defect_in_the_clean_stack_eV": {"valence": -4.3, "conduction": 0.15}, "bader_charges": {"H375": -0.42, "Ti91": 1.74, "Ti90": 1.75, "Ti94": 1.78, "Ti52": 1.8}, "their_changes_from_the_clean_stack": {"Ti91": -0.05, "Ti90": -0.04, "Ti94": -0.03, "Ti52": -0.02}, "spin_on_the_near_atoms_muB": 0.0, "shift_of_the_oxide's_bands_eV_by_distance_from_that_interface": {"4 Å": 0.02, "6 Å": 0.02, "9 Å": 0.02, "12 Å": 0.02, "14 Å": 0.01}}, "PBEsol": {"oxide_edges_nearest_the_defect_in_the_clean_stack_eV": {"valence": -3.78, "conduction": 0.09}, "bader_charges": {"H375": -0.37, "Ti91": 1.64, "Ti90": 1.65, "Ti94": 1.67, "Ti52": 1.7}, "their_changes_from_the_clean_stack": {"Ti91": -0.05, "Ti90": -0.04, "Ti94": -0.04, "Ti52": -0.02}, "spin_on_the_near_atoms_muB": 0.0, "shift_of_the_oxide's_bands_eV_by_distance_from_that_interface": {"4 Å": 0.01, "6 Å": 0.02, "9 Å": 0.02, "12 Å": 0.01, "14 Å": 0.01}}}, "run_times": ["survey of an interstitial's places with the learned potential PET-MAD (375 atoms): 214 s on 16 vCPUs (AMD EPYC).", "search of the defect's forms with the learned potential PET-MAD (375 atoms): 599 s on 16 vCPUs (AMD EPYC).", "relaxation with r²SCAN, 9 runs (374 to 375 atoms): 123 to 642 s each on 32 vCPUs (AMD EPYC, Intel Xeon).", "single point with r²SCAN, 4 runs (374 to 375 atoms): 549 to 3,345 s each on 32 vCPUs (AMD EPYC, Intel Xeon).", "relaxations with a learned potential, and not DFT (375 atoms): 9 s on one shared H100.", "single point with HSE06, 3 runs (374 to 375 atoms): 138 to 2,319 s each on one H200.", "single point with LAK, 2 runs (374 to 375 atoms): 1,137 to 2,458 s each on 32 vCPUs (AMD EPYC, Intel Xeon).", "single point with PBEsol, 2 runs (374 to 375 atoms): 508 to 831 s each on 32 vCPUs (AMD EPYC, Intel Xeon)."]}